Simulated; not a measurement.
{"formula": "N2H9InP2O8", "space_group": "Fdd2", "property": "spin–orbit splittings at the band edges", "method": {"name": "r²SCAN with spin–orbit coupling", "program": "dft", "known_error": "In our tests on 11 semiconductors with no atom heavier than tellurium, r²SCAN's split-off energies were typically 5% under the measured ones (in Carrier and Wei, arXiv:cond-mat/0403409), while its gaps are usually too narrow, and its spin splittings have had only one test against measurement (Sakano et al., arXiv:1205.3005)."}, "notes": ["The bands, and so the gap, were made self-consistent with spin–orbit coupling, with no atom moved.", "The remaining notes are on the crystal's structure and ground state.", "The gap in r²SCAN is typically 20 to 30% too narrow, by our tests."], "values": {"r²SCAN_gap_without_the_coupling_eV": 4.78, "r²SCAN_gap_with_the_coupling_eV": 4.78, "valence_top_at": "Γ", "conduction_bottom_at": "Γ", "valence_spin_splitting_meV": 0, "valence_spin_splitting_coefficient_α_eV_Å": "under 0.05", "conduction_spin_splitting_meV": 0, "conduction_spin_splitting_coefficient_α_eV_Å": "under 0.05"}, "structure": {"cell": {"a": 9.055, "b": 17.662, "c": 9.842}, "sites": [["N", "16b", 0.0759, 0.101, 0], ["H", "8a", 0, 0, 0.7196], ["H", "16b", 0.0233, 0.3743, 0.5242], ["H", "16b", 0.0739, 0.0763, 0.905], ["H", "16b", 0.1606, 0.1395, -0.0059], ["H", "16b", 0.1474, 0.3107, 0.3232], ["In", "8a", 0, 0, 0.3567], ["P", "16b", 0.0339, 0.2989, 0.8758], ["O", "16b", 0.019, 0.1218, 0.3393], ["O", "16b", 0.0775, 0.2522, 0.751], ["O", "16b", 0.0806, 0.0538, 0.7248], ["O", "16b", 0.0905, 0.247, 0.4444]], "relaxed_in": "r²SCAN", "starting_structure": "a calculated one from the Materials Project"}, "ground_state": {"method": "r²SCAN", "program": "dft", "energy_above_hull_meV_per_atom": 0, "magnetic_order": "none"}, "notes_on_the_results": {"notes": ["Without the coupling, neither edge is a threefold level that lies clear of the other bands, so no split-off energy is given.", "Spins at the valence edge: the band's two branches lie within 1 meV of each other. Near Γ they have no splitting that is linear in k, or one with a coefficient under 0.05 eV Å.", "Spins at the conduction edge: the band's two branches lie within 1 meV of each other. Near Γ they have no splitting that is linear in k, or one with a coefficient under 0.05 eV Å."]}, "run_times": {"this_property": ["r²SCAN+SOC single point with band energies (44 atoms, 32 k-points, with a search for the band edges over many further k-points): 86 s on 16 vCPUs (AMD EPYC)."]}}